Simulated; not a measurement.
{"formula": "K3Al2Bi3", "space_group": "Cmcm", "property": "relaxed structure and formation energy", "method": {"name": "r²SCAN+rVV10", "program": "our DFT code"}, "notes": ["The values with spin–orbit coupling rest on a further run, with no atom moved. All the others leave it out. In our tests on six compounds, our DFT code and VASP differed by 0.01 eV per atom on average in the coupling's effect on the formation energy.", "The hull is built from a list of measured and predicted phases of these elements, in the same method. Most of those were relaxed by a learned potential and then loosely by DFT, which in a few left the potential's cell as it was.", "Without spin–orbit coupling, which lowers free atoms of Tl, Pb, Bi and Po, the cohesive energy is too high.", "A label such as K1 counts that element's sites, in the structure's order.", "The formation energy is relative to bcc K, fcc Al and rhombohedral Bi.", "Its two gaps alone don't show whether spin–orbit coupling has inverted the bands.", "Without spin–orbit coupling, the gap in r²SCAN+rVV10 of a compound of Pb, Bi or Po can be far wider than the real one, as it is in PbTe and Bi₂Te₃.", "With spin–orbit coupling a gap in r²SCAN+rVV10 is usually too narrow, unless the bands are inverted, so it needn't be nearer the real one than the gap without."], "caution": "Some of these results are doubtful; see the notes after them.", "structure": {"cell": {"a": 21.192, "b": 7.866, "c": 6.866}, "sites": [["K", "4c", 0, 0.1468, 0.25], ["K", "8g", 0.1774, 0.8221, 0.25], ["Al", "8e", 0.4177, 0, 0], ["Bi", "4c", 0, 0.6974, 0.25], ["Bi", "8g", 0.1532, 0.3071, 0.25]], "relaxed_in": "r²SCAN+rVV10", "before_relaxation": {"source": "a guess, made by putting other elements into another crystal's structure, and relaxing or resizing it with learned potentials", "space_group": "P2_1/m", "cell": {"a": 8.066, "b": 6.703, "c": 11.511, "beta": 110.27}, "sites": [["K", "2e", 0.0068, 0.25, 0.1603], ["K", "2e", 0.3673, 0.25, 0.8852], ["K", "2e", 0.8795, 0.25, 0.5355], ["Al", "4f", 0.4333, 0.5005, 0.3328], ["Bi", "2e", 0.3025, 0.25, 0.4867], ["Bi", "2e", 0.5998, 0.25, 0.219], ["Bi", "2e", 0.8164, 0.25, 0.8242]]}}, "values": {"formation_energy_eV_per_atom": -0.39, "energy_above_hull_meV_per_atom": 0, "cohesive_energy_eV_per_atom": 2.63, "band_gap_eV": 0.58, "gap_is_direct": true, "least_direct_gap_eV": 0.58, "density_g_per_cm3": 4.63, "volume_Å3_per_atom": 35.77, "magnetic_order": "none", "formation_energy_with_spin_orbit_eV_per_atom": -0.37, "band_gap_with_spin_orbit_eV": 0.39, "least_direct_gap_with_spin_orbit_eV": 0.57, "dimensions_of_bonding": 3, "is_polar": false, "nearest_neighbours_Å": {"Al–Bi": 2.74, "K–Bi": 3.48}, "neighbours": {"K1": "5 Bi (2 at 3.48, 1 at 3.53 and 2 at 3.65 Å), 4 Al at 3.70 Å and 2 K at 4.14 Å [1 more Bi at 4.33 Å]", "K2": "6 Bi at 3.59 to 4.08 Å, 2 Al at 3.67 Å and 3 K (2 at 4.43 and 1 at 4.55 Å)", "Al": "4 Bi (2 at 2.74 and 2 at 2.90 Å), 3 Al (2 at 3.43 and 1 at 3.49 Å) and 4 K (2 at 3.67 and 2 at 3.70 Å)", "Bi1": "4 Al at 2.90 Å and 5 K (1 at 3.53, 2 at 3.65 and 2 at 3.89 Å) [1 more K at 4.33 Å]", "Bi2": "2 Al at 2.74 Å (78° apart) and 6 K at 3.48 to 4.08 Å"}, "lowest_mixture_of_other_formulas": [{"formula": "KBi", "space_group": "P2_1/c", "share_of_atoms": 0.75, "formation_energy_eV_per_atom": -0.477, "structure_is_from": "the Materials Project"}, {"formula": "Al", "share_of_atoms": 0.25}], "energy_above_that_mixture_meV_per_atom": -32}, "notes_on_the_results": {"notes": ["DFT reaches this structure both by itself and after a learned potential has taken the relaxation's first steps. No distortion of lower symmetry was looked for, except any that an order of spins or orbitals brings, so the crystal may be unstable against one.", "With a gap as narrow as this crystal's, r²SCAN+rVV10 can put the wrong valley lowest, as it does in Ge.", "The crystal's relaxation began in space group P2_1/m with 16 atoms in the primitive cell, and ended within 0.03 Å of the higher symmetry of space group Cmcm.", "Learned potentials relaxed some other structures of this formula and put them higher, and DFT didn't calculate them, so one may still be lower. The nearest is in space group P2_1/m, and is estimated to lie about 10 meV per atom higher.", "The relaxed crystal is itself among the listed phases, one built by analogy with a form of K₃Al₂As₃.", "No moments survive from a start with parallel spins.", "The band gap is direct, at the zone-boundary point k = (1, 0, 0). Here k is in the reciprocal axes of the conventional cell."], "on_the_method": {"known_error": "On compounds with a large volume per atom in our tests, it missed measured formation enthalpies by 0.06 eV per atom and volumes by 1.7% on average. Its competing phases and elements may have used any of our builds. Put on one zero, their energies agreed within 0.13 meV per atom in nine of ten, but about one magnetic run in fifty ended in another state."}}, "run_times": {"relaxation_and_ground_state": ["The learned potential PET-MAD, first guess at the structure, which DFT may not use (16 atoms): 18 s on 4 vCPUs (AMD EPYC).", "Our DFT code, r²SCAN+rVV10 single point, 2 runs (16 atoms, 18 k-points, spin-polarised): 6 to 7 s each on 16 vCPUs (AMD EPYC).", "Our DFT code, r²SCAN+rVV10 single point (16 atoms, 24 k-points): 16 s on 4 vCPUs (Intel Xeon).", "Our DFT code, r²SCAN+rVV10 relaxation, 4 runs (16 atoms): from 7 s (18 k-points, 6 steps) to 11 s (36 k-points, 6 steps) on 16 vCPUs (AMD EPYC), summing to 36 s.", "Our DFT code, r²SCAN+rVV10 single point with band energies, 3 runs (16 atoms, 48 k-points): from 6 s (bands at 11 k-points) to 12 s (bands at 89 k-points) on 16 vCPUs (AMD EPYC), summing to 25 s.", "Our DFT code, r²SCAN+rVV10+SOC single point with band energies, 2 runs (16 atoms, 24 k-points): 12 s (bands at 10 k-points) and 18 s (with a search for the band edges over many further k-points) on 16 vCPUs (AMD EPYC).", "Together these used 30 vCPU-minutes."]}}